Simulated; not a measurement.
{"formula": "CsKAu2Se2", "space_group": "Amm2", "property": "effective masses", "method": {"name": "r²SCAN+rVV10 without spin–orbit coupling or phonons, as the bare bands' conductivity masses, averaged over each edge's carriers at 300 K", "program": "The DFT code and BoltzTraP2 26.3.1", "known_error": "In our tests against HSE06 with spin–orbit coupling, r²SCAN's mean masses were 8% off for the electrons of 12 semiconductors and 13% off for the holes of nine, which were mostly too light."}, "notes": ["A carrier's mass is the harmonic mean over directions.", "The distance to the next band is the least at one k-point, among the states within 0.1 eV of the edge.", "Spin–orbit coupling on its heavy atoms can change the masses markedly.", "Coordinates of k are in the reciprocal axes of the conventional cell.", "The remaining notes are on the crystal's structure and ground state.", "The gap in r²SCAN+rVV10 is typically 20 to 30% too narrow, by our tests."], "values": {"electron_mass_mₑ": 0.45, "electron_masses_by_direction_mₑ": {"along a": 0.29, "along c": 0.42, "along b": 1.1}, "electron_density_of_states_mass_mₑ": 0.75, "effective_density_of_conduction_states_at_300_K_per_cm3": 1.6e+19, "conduction_bottom_at": "near k = (0, 0, 0.15)", "distance_to_the_next_conduction_band_eV": 0.21, "hole_mass_mₑ": 0.94, "hole_masses_by_direction_mₑ": {"along a": 0.59, "along b": 0.91, "along c": 2.6}, "hole_density_of_states_mass_mₑ": 1.0, "effective_density_of_valence_states_at_300_K_per_cm3": 2.6e+19, "valence_top_at": "zone-boundary point k = (0, 0, 1)", "distance_to_the_next_valence_band_eV": 0.98}, "structure": {"cell": {"a": 6.64, "b": 6.808, "c": 8.557}, "sites": [["Cs", "2a", 0, 0, 0], ["K", "2b", 0.5, 0, 0.2732], ["Au", "4c", 0.2478, 0, 0.6205], ["Se", "2a", 0, 0, 0.4101], ["Se", "2b", 0.5, 0, 0.8265]], "relaxed_in": "r²SCAN+rVV10", "starting_structure": "a calculated one from the Open Quantum Materials Database"}, "ground_state": {"method": "r²SCAN+rVV10", "program": "dft", "energy_above_hull_meV_per_atom": 19, "magnetic_order": "none"}, "run_times": {"this_property": ["r²SCAN+rVV10 single point with band energies (6 atoms, 60 k-points, bands at 60 k-points): 28 s on 4 vCPUs (Intel Xeon).", "r²SCAN+rVV10 single point with band energies, 5 runs (6 atoms, 60 k-points): from 7 s (bands at 206 k-points) to 13 s (bands at 320 k-points) on 16 vCPUs (AMD EPYC), summing to 47 s.", "BoltzTraP2, band interpolation and Boltzmann transport (6 atoms, 3 bands, 684 irreducible k-points): 26 s on 4 vCPUs (Intel Xeon).", "Together these used 16 vCPU-minutes."]}}